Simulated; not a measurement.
{"formula": "Nb4BC2", "space_group": "Cmcm", "property": "optical response and colour of a metal", "method": {"name": "r²SCAN", "program": "dft", "known_error": "In our tests on 21 metals, its reflectance near 633 nm missed the measured one by 4 percentage points in the median, but by 19 to 28 in copper, TiN and AuAl₂, and in an earlier test by 38 in VN."}, "notes": ["The spectrum is that of independent particles, without local fields or spin–orbit coupling. The free electrons' damping isn't calculated, but taken as 0.1 eV. The transitions between bands are smeared by 0.1 eV, and their lifetimes, which would smooth peaks and dips, are left out.", "A reflectance is a flat surface's at normal incidence, and the colour is that of its mirror reflection in daylight. They and ε are means over polarisations. The film is free-standing and has that mean ε, and the sunlight is AM1.5G. The sphere is far smaller than the wavelength, and a value for a range is a mean over photon energy.", "The lowest plasmon is taken as the first energy at which ε₁ rises through zero with an ε₂ under 2, or under 5 if that zero is sharp. The strongest peak of energy loss can lie far higher. Over 8 eV ε₁ often grazes zero, so the plasmon can be many eV wide, and another zero could have counted. Its energy hasn't been tested against measurement."], "values": {"unscreened_plasma_energy_of_free_electrons_eV": 3.1, "least_unscreened_plasma_energy_over_polarisations_eV": 2.77, "polarisation_of_plasmon_and_onset": "along a", "lowest_plasmon_eV": 22.4, "interband_onset_eV": null, "reflectance_percent": {"450 nm": 47, "550 nm": 53, "633 nm": 58, "650 nm": 58}, "permittivity_at_633_nm": {"ε1": -1.2, "ε2": 24}, "interband_ε2": {"0.5 eV": 55, "0.75 eV": 44, "1 eV": 43, "1.25 eV": 37, "1.5 eV": 36, "2 eV": 23, "3 eV": 15, "5 eV": 13}, "plasmonic_quality_−ε1/ε2_at_633_nm": 0.05, "colour_CIELAB": {"L*": 78, "a*": 2, "b*": 6, "C*": 6}, "sunlight_absorbed_by_an_opaque_piece_percent": 42, "daylight_through_a_10_nm_film_percent": 22, "width_of_hyperbolic_range_eV": 0.0, "absorption_of_a_small_sphere_in_water_um2_per_um3": {"400 to 700 nm": 13, "700 to 1350 nm": 3.8}, "mean_interband_ε2_from_800_to_2500_nm": 42}, "structure": {"cell": {"a": 3.206, "b": 10.261, "c": 10.736}, "sites": [["Nb", "4a", 0, 0, 0], ["Nb", "4c", 0, 0.4439, 0.25], ["Nb", "8f", 0, 0.2738, 0.6167], ["B", "4c", 0, 0.1016, 0.25], ["C", "8f", 0, 0.361, 0.0644]], "relaxed_in": "r²SCAN", "starting_structure": "a calculated one from the Alexandria database"}, "ground_state": {"method": "r²SCAN", "program": "dft", "energy_above_hull_meV_per_atom": 53, "magnetic_order": "none"}, "notes_on_the_results": {"notes": ["The free electrons' plasma energy is 3.10 eV (3.6 along a, 2.8 along b and 2.8 along c). The plasmon is given for light polarised along a, where the crystal conducts best. That polarisation's ε₁ first rises through zero at 0.74 eV, but with an ε₂ of 48 that is too damped to count as a plasmon. The lowest zero that is sharp, or has little loss, is the plasmon at 22.40 eV.", "For light polarised along a, the ε₂ of the transitions between bands is already over 1 at 0.3 eV, the lowest energy that is looked at, so no onset is given. A clear window, in which it stays under 1 just above the plasmon, is looked for only where the plasmon lies under 5 eV.", "At 633 nm, by axis, ε is −0.59 + 22i along a, −5.1 + 24i along b and 2.3 + 27i along c. Depending on the polarisation, it reflects 55% along a, 61% along b and 57% along c, a contrast of 6 points.", "The absorption of a small sphere of it in water has no strong, clear peak between 0.5 and 5 eV, but rises to 40 μm² per μm³ by 5 eV. The sphere's plasmon needs ε₁ near −3.5 and a small ε₂.", "From 1.53 eV to 2.62 eV, ε₁ is negative for one polarisation and positive for another, and that is the widest of several such stretches. But to count as hyperbolic it has to be larger in size than ε₂ in both, and no such range is 0.05 eV wide. Within that stretch it comes nearest at 1.84 eV, where ε is −0.28 + 24i along a, −5.3 + 29i along b and 3.3 + 28i along c."]}, "run_times": {"this_property": ["r²SCAN single point with independent-particle optics (14 atoms, 324 k-points, 161 bands, k·p interpolation between the k-points): 2.3 min on 4 vCPUs (AMD EPYC)."]}}